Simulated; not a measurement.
{"formula": "Rb3Na2PuF9", "space_group": "P-3m1", "property": "relaxed structure and formation energy", "method": {"name": "r²SCAN+U (U = 1 eV on Pu)", "program": "dft", "known_error": "On 18 oxides and halides of Np and Pu in our tests, each left out of the fit of its elements' energies, it missed measured formation enthalpies by 0.04 eV per atom on average, but, partly against estimated enthalpies, it put some halides 0.05 to 0.27 too low."}, "notes": ["A learned potential took the relaxation's first steps, and DFT finished it. No distortion of lower symmetry was looked for, except any that an order of spins or orbitals brings, so the crystal may be unstable against one.", "The values with spin–orbit coupling rest on a further run, with no atom moved and the spins started along c. All the others leave it out.", "The hull is built from a list of measured and predicted phases of these elements, in the same method. Most of those were relaxed by a learned potential and then loosely by DFT, which in a few left the potential's cell as it was.", "The energies of the metals with a U, and of O₂, F₂ and Cl₂, each have a shift that is fitted to measured formation enthalpies.", "The density takes Pu's mass number as 244.", "A label such as Rb1 counts that element's sites, in the structure's order.", "The formation energy is relative to bcc Rb, bcc Na, Pu's fitted energy and F₂'s fitted energy.", "Our list of phases has no other structure of this formula, so none was compared.", "The moments on plutonium are the spins alone, without the orbital moment, which opposes the spin and is usually as large or larger. The real moments on plutonium, and their order, may be quite different, or they may vanish.", "Plutonium has no stable isotope, so this crystal is radioactive.", "The formation energy isn't corrected for spin–orbit coupling.", "In our tests on NpO₂ and PuO₂, the gap in r²SCAN+U was 0.9 to 1.4 eV too narrow (against the measured gaps in McCleskey et al., J. Appl. Phys. 113, 013515, 2013).", "r²SCAN+U can choose the wrong magnetic order, or give one to a crystal that really has none."], "caution": "Some of these results are doubtful; see the notes after them.", "structure": {"cell": {"a": 6.184, "c": 8.112}, "sites": [["Rb", "1a", 0, 0, 0], ["Rb", "2d", "1/3", "2/3", 0.248], ["Na", "2d", "1/3", "2/3", 0.8417], ["Pu", "1b", 0, 0, 0.5], ["F", "3e", 0.5, 0, 0], ["F", "6i", 0.1588, 0.8412, 0.6638]], "relaxed_in": "r²SCAN+U (U = 1 eV on Pu)", "before_relaxation": {"source": "a calculated one from the Alexandria database", "space_group": "P-3m1", "cell": {"a": 6.34, "c": 8.138}, "sites": [["Rb", "1a", 0, 0, 0], ["Rb", "2d", "1/3", "2/3", 0.2508], ["Na", "2d", "1/3", "2/3", 0.8411], ["Pu", "1b", 0, 0, 0.5], ["F", "3e", 0.5, 0, 0], ["F", "6i", 0.1582, 0.8418, 0.6572]]}}, "values": {"formation_energy_eV_per_atom": -3.265, "energy_above_hull_meV_per_atom": 56, "band_gap_eV": 2.03, "gap_is_direct": true, "least_direct_gap_eV": 2.03, "density_g_per_cm3": 4.43, "volume_Å3_per_atom": 17.91, "magnetic_order": "ferromagnetic", "kind_of_order_is_decided_in_this_method": false, "net_moment_μB_per_formula_unit": 4.0, "band_gap_with_spin_orbit_eV": 2.28, "dimensions_of_bonding": 3, "is_polar": false, "nearest_neighbours_Å": {"Pu–F": 2.16, "Na–F": 2.2, "Rb–F": 2.69}, "neighbours": {"Rb1": "12 F (6 at 3.09 and 6 at 3.21 Å) [RbF₁₂ cuboctahedron]", "Rb2": "9 F (3 at 2.69 and 6 at 3.18 Å)", "Na": "6 F (3 at 2.20 and 3 at 2.36 Å) [NaF₆ octahedron]", "Pu": "6 F at 2.16 Å [PuF₆ octahedron, angles 86 to 94°]", "F1": "2 Na at 2.20 Å (180° apart) and 4 Rb (2 at 2.69 and 2 at 3.09 Å)", "F2": "1 Pu at 2.16 Å, 1 Na at 2.36 Å and 3 Rb (2 at 3.18 and 1 at 3.21 Å)"}, "shortest_distances_of_other_pairs_Å": {"Rb–Na": 3.3}, "lowest_mixture_of_other_formulas": [{"formula": "Rb2PuF6", "space_group": "P-62m", "share_of_atoms": 0.6, "formation_energy_eV_per_atom": -3.578, "structure_is_by_analogy": true}, {"formula": "NaF", "space_group": "Fm-3m", "share_of_atoms": 0.267, "formation_energy_eV_per_atom": -2.962, "structure_is_from": "the Materials Project"}, {"formula": "RbF", "space_group": "Fm-3m", "share_of_atoms": 0.133, "formation_energy_eV_per_atom": -2.881, "structure_is_from": "the Materials Project"}], "energy_above_that_mixture_meV_per_atom": 56}, "notes_on_the_results": {"notes": ["The lowest orders that were compared lie within 1 meV per magnetic atom of each other, so in this method the crystal would order only below about 10 K, if at all, unless other pairs of spins couple more strongly.", "Through its 6 F, Na shares corners with 3 Na (Na–F–Na 180°) and 3 Pu. Through its 6 F, Pu shares corners with 6 Na. That count leaves out Rb.", "The magnetic order is undecided, since the lowest states are too close to rank with confidence.", "Occupations of the f shells' natural orbitals, out of 1 for each spin, with U = 1 eV on Pu: Pu, majority 0.99 × 4, 0.13 × 2, 0.08 and minority 0.11 × 2, 0.09, 0.04 × 3, 0.00. These 5f orbitals are found without spin–orbit coupling, which would mix them, so the real states are combinations of them.", "The electrons with a U may settle in several states, and this is the lowest that a search found in this cell.", "The band gap is direct, at A. Both edges of the gap belong to the majority spin. The valence bands are as high at Γ, to within 0.01 eV."]}, "run_times": {"relaxation_and_ground_state": ["The learned potential PET-OMat, first guess at the structure, which DFT may not use (15 atoms): 8 s on 4 vCPUs (Intel Xeon).", "r²SCAN+U single point, 7 runs (15 atoms, spin-polarised): from 26 s to 84 s (both of those: 18 k-points, light settings) on 4 vCPUs (Intel Xeon), summing to 5.6 min.", "r²SCAN+U single point, 5 runs (30 atoms, spin-polarised): from 21 s (32 k-points, light settings) to 1.7 min (72 k-points) on 16 vCPUs (Intel Xeon), summing to 3.9 min.", "r²SCAN+U search for the lowest filling of the orbitals, 2 runs (15 atoms, 18 k-points, spin-polarised, light settings): 22 to 83 s each on 4 vCPUs (Intel Xeon).", "r²SCAN+U relaxation (15 atoms, 36 k-points, spin-polarised, 8 steps): 55 s on 16 vCPUs (Intel Xeon).", "r²SCAN+U single point with band energies, 2 runs (15 atoms, 144 k-points, spin-polarised): 29 s (bands at 33 k-points) and 39 s (bands at 47 k-points) on 16 vCPUs (Intel Xeon).", "r²SCAN+U single point with band energies (15 atoms, 36 k-points, bands at 11 k-points, spin-polarised): 55 s on 4 vCPUs (Intel Xeon).", "r²SCAN+U+SOC single point with band energies, 2 runs (15 atoms, 36 k-points): 73 s (bands at 11 k-points) and 3.0 min (with a search for the band edges over many further k-points) on 16 vCPUs (Intel Xeon).", "Together these used 3.3 vCPU-hours."]}}